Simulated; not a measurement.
{"formula": "Dy4Si3S12", "space_group": "P2_1/c", "property": "electric field gradients and quadrupole couplings", "method": {"name": "r²SCAN", "program": "our DFT code", "known_error": "In our tests on 74 crystals, 83 quadrupole couplings of various elements lay typically 10% from the measured ones, and within 25% four times in five, though small ones can be far off."}, "notes": ["The gradients are for atoms at rest. Vzz is the tensor's principal value of largest size. A coupling is the size of eQVzz/h, for the isotope's tabulated quadrupole moment Q (Stone, IAEA, INDC(NDS)-0833, 2021). A site's number counts its element's sites in the structure's order.", "Any hyperfine field from the 4f moments of Dy is left out.", "The remaining notes are on the crystal's structure and ground state.", "Dy is calculated as trivalent, with its 4f electrons held in the core, so their moment and levels are left out. Its PAW file is pslibrary's, regenerated with an added f projector that was set by agreement with VASP.", "The gap in r²SCAN is usually too narrow, but the 4f levels that are left out, above all Pr's and Tb's, can really lie inside a wide gap, and make the real one narrower still."], "caution": "Some of these results are doubtful; see the notes after them.", "values": {"sites": {"Dy1": {"Vzz_1e21_V_per_m2": null}, "Dy2": {"Vzz_1e21_V_per_m2": null}, "Dy3": {"Vzz_1e21_V_per_m2": null}, "Dy4": {"Vzz_1e21_V_per_m2": null}, "Si1": {"Vzz_1e21_V_per_m2": 1.31, "asymmetry": 0.43}, "Si2": {"Vzz_1e21_V_per_m2": 1.91, "asymmetry": 0.86}, "Si3": {"Vzz_1e21_V_per_m2": -1.71, "asymmetry": 0.66}, "S1": {"Vzz_1e21_V_per_m2": 8.85, "asymmetry": 0.05, "Vzz_axis": "towards a neighbouring Si", "isotope": "33S", "quadrupole_coupling_size_MHz": 14.9, "highest_NQR_line_MHz": 7.43}, "S2": {"Vzz_1e21_V_per_m2": 6.98, "asymmetry": 0.29, "Vzz_axis": "towards a neighbouring Si", "isotope": "33S", "quadrupole_coupling_size_MHz": 11.7, "highest_NQR_line_MHz": 5.94}, "S3": {"Vzz_1e21_V_per_m2": 8.76, "asymmetry": 0.36, "Vzz_axis": "towards a neighbouring Si", "isotope": "33S", "quadrupole_coupling_size_MHz": 14.7, "highest_NQR_line_MHz": 7.51}, "S4": {"Vzz_1e21_V_per_m2": 8.55, "asymmetry": 0.17, "Vzz_axis": "towards a neighbouring Si", "isotope": "33S", "quadrupole_coupling_size_MHz": 14.4, "highest_NQR_line_MHz": 7.21}, "S5": {"Vzz_1e21_V_per_m2": 7.64, "asymmetry": 0.46, "Vzz_axis": "towards a neighbouring Si", "isotope": "33S", "quadrupole_coupling_size_MHz": 12.8, "highest_NQR_line_MHz": 6.63}, "S6": {"Vzz_1e21_V_per_m2": 10.0, "asymmetry": 0.61, "Vzz_axis": "towards a neighbouring Si", "isotope": "33S", "quadrupole_coupling_size_MHz": 16.8, "highest_NQR_line_MHz": 8.91}, "S7": {"Vzz_1e21_V_per_m2": 8.94, "asymmetry": 0.19, "Vzz_axis": "towards a neighbouring Si", "isotope": "33S", "quadrupole_coupling_size_MHz": 15.0, "highest_NQR_line_MHz": 7.54}, "S8": {"Vzz_1e21_V_per_m2": 5.79, "asymmetry": 0.66, "Vzz_axis": "towards a neighbouring Si", "isotope": "33S", "quadrupole_coupling_size_MHz": 9.71, "highest_NQR_line_MHz": 5.2}, "S9": {"Vzz_1e21_V_per_m2": 7.01, "asymmetry": 0.66, "Vzz_axis": "at 13° to its shortest bond (to Si)", "isotope": "33S", "quadrupole_coupling_size_MHz": 11.8, "highest_NQR_line_MHz": 6.28}, "S10": {"Vzz_1e21_V_per_m2": 7.66, "asymmetry": 0.26, "Vzz_axis": "towards a neighbouring Si", "isotope": "33S", "quadrupole_coupling_size_MHz": 12.9, "highest_NQR_line_MHz": 6.5}, "S11": {"Vzz_1e21_V_per_m2": 7.69, "asymmetry": 0.43, "Vzz_axis": "towards a neighbouring Si", "isotope": "33S", "quadrupole_coupling_size_MHz": 12.9, "highest_NQR_line_MHz": 6.65}, "S12": {"Vzz_1e21_V_per_m2": 9.75, "asymmetry": 0.8, "Vzz_axis": "towards a neighbouring Si", "isotope": "33S", "quadrupole_coupling_size_MHz": 16.4, "highest_NQR_line_MHz": 9.02}}}, "structure": {"cell": {"a": 9.871, "b": 11.021, "c": 17.142, "beta": 110.85}, "sites": [["Dy", "4e", 0.0163, 0.0175, 0.1254], ["Dy", "4e", 0.1047, 0.6255, 0.1335], ["Dy", "4e", 0.3153, 0.6504, 0.9411], ["Dy", "4e", 0.4701, 0.2372, 0.2898], ["Si", "4e", 0.0252, 0.2155, 0.7331], ["Si", "4e", 0.2576, 0.6192, 0.56], ["Si", "4e", 0.3988, 0.0514, 0.6183], ["S", "4e", 0.0657, 0.543, 0.8138], ["S", "4e", 0.097, 0.742, 0.4869], ["S", "4e", 0.106, 0.2117, 0.8641], ["S", "4e", 0.1575, 0.6644, 0.3136], ["S", "4e", 0.1832, 0.0557, 0.0265], ["S", "4e", 0.1887, 0.22, 0.1918], ["S", "4e", 0.1919, 0.0242, 0.5256], ["S", "4e", 0.2647, 0.6526, 0.684], ["S", "4e", 0.3816, 0.5241, 0.2293], ["S", "4e", 0.4463, 0.064, 0.4064], ["S", "4e", 0.4592, 0.6572, 0.553], ["S", "4e", 0.4789, 0.2282, 0.6279]], "relaxed_in": "r²SCAN", "starting_structure": "a measured one from the Crystallography Open Database"}, "ground_state": {"method": "r²SCAN", "program": "our DFT code", "energy_above_hull_meV_per_atom": 0, "magnetic_order_without_4f_moments": "none"}, "notes_on_the_results": {"notes": ["In 10²¹ V/m², Vzz comes out as +10.8 (asymmetry 0.74) at Dy1, +10.8 (asymmetry 0.97) at Dy2, +8.16 (asymmetry 0.72) at Dy3 and +14.9 (asymmetry 0.22) at Dy4. That isn't given as a value, since the 4f electrons are frozen as a round shell, which leaves out their own gradient.", "By Löwdin's projections, S12's p orbital along the axis of Vzz holds 1.36 electrons, and the two across it 1.66 each on average; S6's p orbital along the axis of Vzz holds 1.37 electrons, and the two across it 1.68 each on average; S7's p orbital along the axis of Vzz holds 1.40 electrons, and the two across it 1.67 each on average. These counts move charge from anions to cations, so they compare only between sites with like neighbours, and to about 0.03 electron. In our tests such counts followed large changes of a gradient, but not always those of about 10%.", "Where the asymmetry is near 1, Vzz's sign and axis say little.", "The remaining notes are on the crystal's structure and ground state.", "Learned potentials relaxed some other structures of this formula and put them higher, and DFT didn't calculate them, so one may still be lower."]}, "run_times": {"this_property": ["Our DFT code, r²SCAN single point with electric field gradients (76 atoms, 24 k-points): 79 s on 16 vCPUs (Intel Xeon).", "Our DFT code, r²SCAN single point (76 atoms, 24 k-points): 2.0 min on 16 vCPUs (Intel Xeon).", "Together these used 53 vCPU-minutes."]}}